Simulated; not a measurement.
{"material": "amorphous SiO₂/largely crystalline HfO₂ with an oxide layer of 75% Gd and 25% Ra", "family": "dipole layers between amorphous silica and largely crystalline hafnia", "design": {"dopant": "Gd", "codopant": "Ra", "share": 25}, "added_cations_1e14_per_cm2": {"Gd": 5.44, "Ra": 1.81}, "method": "Learned potentials made this structure. NEP89 quenched the two films, and PET-MAD relaxed them, and then, with every mass set to 25 u, melted the middle of the stack at 5000 K, held it at 3200 K for 4.5 ps, cooled it to 1400 K in 9 ps and then to 100 K, and relaxed it. r²SCAN in VASP at 420 eV (PAW, Γ point, dipole correction) then relaxed it for up to 12 steps, towards 0.12 eV/Å. Atoms tagged 0 stayed where the potentials put them, and those tagged 2 moved as one body. A threshold shift is the vacuum step of a blank, which is the same stack with a layer of HfO₂, less this stack's. The learned potential is poor for open 4f shells, so it melted Y in place of Gd, and only the DFT relaxation tells the two apart. There Gd is trivalent, with its 4f electrons held in the core, so their levels are left out of the gap. Our DFT code has no PAW file of Eu, Gd or Yb with 4f in the core, so VASP calculated these cells. The undoped ones are our DFT code's.", "check_against_measurements": "This method missed its check: for six elements, differences between mean shifts were 0.32 V off, where 0.25 was allowed and predicting no change gives 0.44. That supports a large change's direction, and not its size. The other quantities are unchecked. Measured with Gd alone, in other stacks: about −0.35 V from a cap of unknown dose, though +0.11 V without the gate's silicon overlayer (Caraveo-Frescas et al., Applied Physics Letters, 2012). No measured shift was compared for Ra.", "limits": "There is no silicon channel, gate metal or fixed charge, and the layer was put at the interface by hand. The potentials have no explicit long-range electrostatics. PET-MAD's energies favour large dipoles more than r²SCAN's do, so it probably exaggerates differences between layers. The slab's free faces can set its gap. The melt's height is fixed by an assumed volume for each oxide, which the added thickness mostly repeats.", "note": "This is one small glass. Its step scatters from glass to glass by 0.6 to 1.2 V, depending on the layer, so only the mean of many is a prediction. A state's shares are of its weight inside VASP's PAW spheres, and another division would give other shares.", "zero_of_the_shifts": "The blank only adds HfO₂ to HfO₂, which should shift nothing, yet its vacuum step lies 0.26 ± 0.05 V from that of the stack with no layer, for an unknown cause. So the zero of these shifts is unsure by about that much, and those from the blank were mostly more negative than the measured ones.", "threshold_shift_of_all_cells_V": {"mean": -0.665, "standard_error": 0.073, "cells": 128, "mean_from_the_stack_with_no_layer": -0.4}, "r2SCAN": {"vacuum_step_hafnia_less_silica_eV": -0.383, "slab_gap_eV": 4.007, "highest_filled_state_shares": {"O": 0.89, "Si": 0.0, "Hf": 0.04, "Gd": 0.07, "Ra": 0.0}, "lowest_empty_state_shares": {"O": 0.27, "Si": 0.05, "Hf": 0.31, "Gd": 0.32, "Ra": 0.05}, "threshold_shift_V": -1.523, "largest_force_left_eV_per_angstrom": 0.198, "dopants": {"Gd": {"effective_coordination_number": 4.29, "oxygen_bond_angstrom": 2.222, "share_of_its_oxygens_on_Si": 0.5, "share_of_its_oxygens_on_Hf": 0.33}, "Ra": {"effective_coordination_number": 6.05, "oxygen_bond_angstrom": 2.791, "share_of_its_oxygens_on_Si": 0.36, "share_of_its_oxygens_on_Hf": 0.64}}, "Si_O_Si_bridges": 42, "oxygens_on_one_Si": 12, "O_O_bonds": 0}, "structure_from_the_learned_potentials": {"cell_angstrom": [10.5, 10.5, 30.0], "elements": "O O O O O Si O Si O O O O Si O Si O Si O Si O O O O Si O Si Si Si O Si O O O Si O Si Si O Si Si O O Si O O Si O Si O O O O O O O Si Si O O O O Si O O O O O O Si O O Si O Hf O O O O Hf Hf O O Hf O O Hf O O Hf O Hf O O O O O Hf O Hf O O O O O O O Hf O O O Hf Hf Hf O O Hf O Hf Hf O O O Hf Hf Hf O O O O O O Hf Hf Hf O O Hf O O O O O O Hf Gd O O O O O Gd Gd O O Ra Gd Gd O O Gd Ra O O", "tags": "0001011101010110011000000001011011100000001011011100110001011111101111011222212112112211212122221211222212212112211212122211112221121112111112121111111111111111111", "positions_angstrom": [[1.98, 3.914, 8.159], [7.871, 2.614, 8.277], [5.545, 5.747, 6.781], [4.974, 7.83, 10.374], [4.013, 0.08, 6.201], [1.157, 1.397, 12.377], [3.266, 4.588, 10.803], [1.83, 4.456, 11.566], [9.98, 6.447, 5.399], [1.368, 3.004, 12.149], [4.756, 4.007, 8.548], [10.167, 1.058, 13.08], [0.583, 4.335, 8.888], [6.93, 9.672, 10.096], [3.986, 8.491, 11.466], [0.914, 9.46, 9.138], [7.845, 2.907, 6.662], [2.86, 7.541, 12.079], [2.08, 10.44, 9.77], [8.814, 4.104, 6.14], [8.344, 1.584, 5.826], [6.611, 7.559, 8.458], [1.002, 4.284, 5.745], [5.262, 9.753, 6.817], [1.362, 9.98, 6.624], [8.335, 0.04, 6.349], [10.143, 5.045, 6.239], [8.99, 0.022, 13.571], [5.351, 8.254, 6.193], [0.477, 3.41, 17.557], [9.063, 6.801, 17.167], [2.798, 0.661, 8.452], [5.892, 5.146, 10.615], [7.46, 0.325, 11.084], [5.03, 8.954, 12.646], [9.176, 7.733, 6.037], [5.084, 4.227, 6.979], [10.095, 8.07, 7.334], [2.203, 3.553, 6.571], [0.196, 9.522, 7.69], [6.27, 3.27, 6.411], [4.989, 9.603, 8.404], [5.758, 2.519, 12.309], [9.394, 0.018, 7.604], [8.422, 1.46, 10.483], [4.684, 4.162, 10.155], [2.123, 1.965, 6.266], [2.782, 6.6, 13.436], [8.288, 9.922, 12.168], [6.93, 3.619, 12.51], [6.756, 10.362, 6.688], [8.835, 9.25, 5.42], [1.844, 5.372, 12.908], [2.206, 0.723, 13.375], [10.26, 2.956, 9.061], [2.582, 0.539, 6.853], [6.294, 7.138, 6.91], [3.23, 9.727, 10.702], [7.734, 7.048, 6.23], [10.091, 3.649, 16.267], [8.346, 4.145, 10.434], [7.263, 4.849, 11.453], [7.712, 6.181, 12.212], [2.244, 7.469, 14.723], [1.27, 0.851, 10.837], [10.331, 5.324, 7.842], [4.982, 2.746, 10.896], [0.812, 4.943, 10.377], [8.737, 2.802, 9.606], [1.874, 10.155, 20.697], [3.7, 4.014, 6.162], [5.89, 8.673, 9.354], [7.155, 2.384, 19.045], [1.855, 7.366, 23.073], [5.352, 0.683, 24.601], [0.104, 0.997, 22.775], [5.352, 3.49, 24.539], [1.828, 4.912, 20.84], [8.856, 2.116, 23.068], [5.368, 1.178, 19.144], [4.725, 9.799, 15.481], [1.852, 0.684, 24.596], [3.684, 3.769, 20.492], [8.844, 10.144, 20.534], [5.356, 8.744, 24.547], [5.356, 7.368, 23.078], [3.577, 5.136, 18.939], [1.895, 7.636, 20.981], [3.606, 10.032, 24.172], [0.758, 4.794, 18.445], [0.106, 10.034, 24.171], [7.125, 5.212, 18.733], [3.604, 0.998, 22.781], [8.855, 5.931, 24.598], [5.35, 5.93, 24.601], [7.109, 8.776, 22.596], [1.99, 1.114, 19.116], [0.104, 6.25, 22.779], [8.777, 1.053, 19.045], [7.008, 10.294, 18.739], [1.853, 5.93, 24.594], [3.604, 6.251, 22.778], [1.851, 3.491, 24.534], [7.104, 6.251, 22.786], [0.232, 10.468, 18.795], [3.598, 3.52, 22.584], [0.102, 4.78, 24.163], [8.831, 7.678, 20.891], [0.104, 8.771, 22.593], [3.738, 2.455, 18.985], [0.107, 3.731, 20.524], [3.601, 4.78, 24.165], [5.353, 2.116, 23.072], [5.605, 1.392, 17.087], [3.572, 10.431, 18.806], [7.106, 10.034, 24.177], [5.385, 2.411, 20.926], [1.853, 2.115, 23.065], [7.049, 9.043, 20.463], [1.858, 8.742, 24.542], [8.853, 3.492, 24.537], [0.1, 3.522, 22.58], [1.945, 6.314, 19.413], [5.299, 6.368, 19.174], [0.146, 9.072, 20.467], [8.91, 2.411, 20.95], [7.103, 3.525, 22.586], [7.105, 1.001, 22.787], [8.856, 8.743, 24.55], [3.49, 7.658, 18.933], [5.339, 10.186, 20.645], [7.103, 4.781, 24.17], [7.184, 3.797, 20.43], [3.604, 9.054, 20.446], [9.016, 4.96, 20.407], [8.859, 0.684, 24.598], [8.766, 6.568, 19.128], [5.162, 6.321, 17.095], [5.427, 4.911, 20.634], [0.243, 7.547, 19.049], [8.653, 0.89, 17.018], [3.613, 8.774, 22.591], [5.314, 7.64, 20.882], [8.856, 7.37, 23.078], [7.218, 8.018, 13.143], [7.836, 0.805, 14.409], [9.237, 9.104, 14.288], [1.794, 2.355, 20.769], [4.862, 2.357, 13.624], [6.282, 0.978, 11.999], [8.351, 2.584, 15.652], [7.219, 5.973, 16.426], [6.872, 4.038, 15.711], [4.26, 6.164, 13.94], [4.293, 3.495, 16.194], [6.749, 10.235, 16.458], [4.241, 0.267, 13.672], [7.029, 7.691, 18.943], [1.704, 2.363, 17.383], [4.424, 7.648, 15.553], [0.347, 8.678, 16.32], [6.681, 7.78, 15.174], [10.173, 2.629, 18.803]]}, "structure_after_r2SCAN": {"cell_angstrom": [10.5, 10.5, 30.0], "elements": "O O O O O Si O Si O O O O Si O Si O Si O Si O O O O Si O Si Si Si O Si O O O Si O Si Si O Si Si O O Si O O Si O Si O O O O O O O Si Si O O O O Si O O O O O O Si O O Si O Hf O O O O Hf Hf O O Hf O O Hf O O Hf O Hf O O O O O Hf O Hf O O O O O O O Hf O O O Hf Hf Hf O O Hf O Hf Hf O O O Hf Hf Hf O O O O O O Hf Hf Hf O O Hf O O O O O O Hf Gd O O O O O Gd Gd O O Ra Gd Gd O O Gd Ra O O", "tags": "0001011101010110011000000001011011100000001011011100110001011111101111011222212112112211212122221211222212212112211212122211112221121112111112121111111111111111111", "positions_angstrom": [[1.98, 3.914, 8.159], [7.871, 2.614, 8.277], [5.545, 5.747, 6.781], [5.058, 7.857, 10.423], [4.013, 0.08, 6.201], [1.32, 1.405, 12.359], [3.353, 4.543, 10.8], [1.933, 4.466, 11.586], [9.98, 6.447, 5.399], [1.49, 3.012, 12.181], [4.756, 4.007, 8.548], [10.315, 1.12, 13.054], [0.583, 4.335, 8.888], [6.986, 9.682, 10.035], [4.02, 8.536, 11.476], [0.914, 9.46, 9.138], [7.845, 2.907, 6.662], [2.967, 7.53, 12.105], [2.093, 10.429, 9.757], [8.814, 4.104, 6.14], [8.344, 1.584, 5.826], [6.611, 7.559, 8.458], [1.002, 4.284, 5.745], [5.262, 9.753, 6.817], [1.362, 9.98, 6.624], [8.335, 0.04, 6.349], [10.143, 5.045, 6.239], [9.206, -0.07, 13.382], [5.351, 8.254, 6.193], [1.327, 3.502, 17.101], [9.84, 6.915, 16.777], [2.798, 0.661, 8.452], [5.954, 5.146, 10.61], [7.557, 0.323, 11.013], [5.058, 9.06, 12.62], [9.176, 7.733, 6.037], [5.084, 4.227, 6.979], [10.095, 8.07, 7.334], [2.203, 3.553, 6.571], [0.196, 9.522, 7.69], [6.27, 3.27, 6.411], [4.989, 9.603, 8.404], [5.881, 2.467, 12.231], [9.394, 0.018, 7.604], [8.464, 1.51, 10.458], [4.763, 4.141, 10.152], [2.123, 1.965, 6.266], [3.057, 6.564, 13.452], [8.517, 9.912, 11.955], [7.076, 3.542, 12.396], [6.756, 10.362, 6.688], [8.835, 9.25, 5.42], [2.036, 5.38, 12.925], [2.352, 0.657, 13.315], [10.26, 2.956, 9.061], [2.582, 0.539, 6.853], [6.294, 7.138, 6.91], [3.228, 9.673, 10.631], [7.734, 7.048, 6.23], [10.948, 3.68, 15.796], [8.409, 4.215, 10.339], [7.343, 4.834, 11.416], [7.868, 6.118, 12.192], [2.625, 7.414, 14.776], [1.338, 0.882, 10.813], [10.331, 5.324, 7.842], [5.128, 2.7, 10.807], [0.884, 4.909, 10.389], [8.748, 2.835, 9.583], [2.766, 10.286, 20.261], [3.7, 4.014, 6.162], [5.91, 8.687, 9.349], [8.03, 2.516, 18.607], [2.745, 7.537, 22.614], [6.243, 0.854, 24.142], [0.995, 1.167, 22.316], [6.242, 3.661, 24.08], [2.658, 5.071, 20.399], [9.746, 2.286, 22.609], [6.245, 1.307, 18.764], [5.135, 9.733, 15.522], [2.743, 0.854, 24.137], [4.544, 3.916, 20.071], [9.728, 10.279, 20.082], [6.246, 8.914, 24.088], [6.246, 7.538, 22.619], [4.434, 5.289, 18.592], [2.816, 7.779, 20.51], [4.496, 10.202, 23.714], [1.675, 4.884, 17.978], [0.996, 10.204, 23.712], [8.014, 5.347, 18.38], [4.494, 1.168, 22.322], [9.745, 6.101, 24.139], [6.24, 6.1, 24.142], [7.999, 8.946, 22.137], [2.897, 1.237, 18.715], [0.994, 6.42, 22.32], [9.637, 1.174, 18.58], [7.872, 10.448, 18.386], [2.743, 6.1, 24.135], [4.494, 6.421, 22.319], [2.741, 3.661, 24.075], [7.994, 6.422, 22.327], [1.112, 10.635, 18.402], [4.488, 3.69, 22.125], [0.992, 4.95, 23.704], [9.686, 7.829, 20.455], [0.994, 8.941, 22.134], [4.607, 2.583, 18.602], [0.98, 3.862, 20.066], [4.491, 4.951, 23.706], [6.243, 2.286, 22.613], [6.362, 1.423, 16.739], [4.473, 10.56, 18.431], [7.996, 10.204, 23.718], [6.278, 2.56, 20.5], [2.743, 2.286, 22.606], [7.929, 9.184, 20.035], [2.748, 8.912, 24.083], [9.743, 3.662, 24.078], [0.99, 3.692, 22.121], [2.791, 6.448, 18.965], [6.208, 6.447, 18.793], [1.025, 9.228, 20.018], [9.791, 2.559, 20.508], [7.993, 3.695, 22.127], [7.995, 1.171, 22.328], [9.746, 8.913, 24.091], [4.366, 7.788, 18.385], [6.211, 10.305, 20.251], [7.993, 4.951, 23.711], [8.086, 3.918, 19.99], [4.49, 9.168, 19.984], [9.93, 5.101, 19.968], [9.749, 0.855, 24.139], [9.605, 6.704, 18.713], [6.033, 6.186, 16.779], [6.312, 5.017, 20.222], [1.086, 7.687, 18.631], [9.5, 0.887, 16.58], [4.503, 8.944, 22.132], [6.168, 7.772, 20.442], [9.746, 7.54, 22.619], [7.248, 8.048, 12.848], [8.044, 0.7, 14.206], [9.529, 9.028, 14.046], [2.664, 2.505, 20.33], [4.973, 2.397, 13.53], [6.394, 0.916, 11.975], [9.206, 2.549, 15.113], [8.051, 6.027, 15.94], [7.772, 4.022, 15.339], [4.58, 6.148, 13.825], [5.098, 3.658, 16.0], [7.389, 10.167, 16.149], [4.422, 0.304, 13.844], [7.866, 7.845, 18.5], [2.563, 2.444, 16.982], [4.826, 7.593, 15.633], [0.847, 8.945, 16.01], [7.053, 7.852, 14.909], [10.978, 2.782, 18.344]]}, "run_times": ["melt and quench of 2 cells with the learned potential PET-MAD, 64 runs (163 atoms): 2,218 to 5,334 s each on 4 vCPUs (AMD EPYC, Intel Xeon).", "r²SCAN relaxation in VASP, 128 runs (163 atoms): 1,166 to 4,806 s each on 16 vCPUs (AMD EPYC, Intel Xeon).", "HSE06 single point in VASP, 4 runs (163 atoms): 1,309 to 2,585 s each on 16 vCPUs (AMD EPYC, Intel Xeon)."]}